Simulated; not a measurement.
{"formula": "Zr2Ga", "space_group": "I4/mcm", "property": "surface energy and work function", "of": {"face": "(1 1 0)", "terminations": ["Zr, with 2 Ga at 0.91 Å beneath it as cut", "2 Zr, with Zr at 1.46 Å beneath it as cut"]}, "method": {"name": "r²SCAN on a slab", "program": "dft", "known_error": "In our r²SCAN tests, work functions were 0.2 eV too low on average and up to 0.7 (37 faces of 16 crystals), and five elements' mean surface energies within 21% of measurement; compounds' are untested."}, "notes": ["The surface stress is rough: in our test on one face of a metal, it went from 0.8 to 1.9 N/m with the mesh and the thickness.", "The cut breaks 34.9 Zr–Zr (2.92 to 3.59 Å) and 15.5 Zr–Ga (2.88 Å) bonds per nm², for the two new faces together.", "The slab's two sides differ, so its energy and stress are their means, and any pair of numbers is in the order of the terminations.", "The slab is bare and stoichiometric. A learned potential (PET-OMat) chose its cut and starting positions, from which r²SCAN relaxed it, with its middle held. A reconstruction may have been missed, and no other thickness was tried."], "caution": "The crystal's structure or ground state is in some doubt; see the notes after the results.", "values": {"mean_surface_energy_J_per_m2": 2.0, "work_function_eV": [3.33, 3.35], "mean_tensile_surface_stress_averaged_over_directions_N_per_m": 1.5, "outer_atoms_move_out_from_slab_middle_A": [{"Zr": -0.29}, {"Zr": -0.11}]}, "structure": {"cell": {"a": 6.7, "c": 5.441}, "sites": [["Zr", "8h", 0.154, 0.654, 0], ["Ga", "4a", 0, 0, 0.25]], "relaxed_in": "r²SCAN", "starting_structure": "a measured one from the Crystallography Open Database", "slab": {"atoms": 18, "thickness_A": 14.2, "surface_cell": {"a": 5.44, "b": 5.46, "gamma": 60.1}}}, "ground_state": {"method": "r²SCAN", "program": "dft", "energy_above_hull_meV_per_atom": 0, "magnetic_order": "none"}, "notes_on_the_results": {"notes": ["The remaining notes are on the crystal's structure and ground state.", "Learned potentials relaxed some other structures of this formula and put them higher, and DFT didn't calculate them, so one may still be lower."]}, "run_times": {"this_property": ["The learned potential PET-OMat, first guess at the structure, which DFT may not use (6 atoms): 11 s on 4 vCPUs (Intel Xeon).", "The learned potential PET-OMat, screening and relaxations of candidate slabs, 3 runs (at most 112 atoms): from 37 s (1 face) to 2.5 min (14 faces) on 16 vCPUs (AMD EPYC), summing to 4.0 min.", "r²SCAN relaxation in a fixed cell (24 atoms, 49 k-points, cell with vacuum, 6 steps): 32 s on 16 vCPUs (AMD EPYC).", "r²SCAN relaxation in a fixed cell (18 atoms, 49 k-points, cell with vacuum, 5 steps): 83 s on 4 vCPUs (Intel Xeon Platinum 8375C).", "r²SCAN single point, 4 runs: from 24 s (6 atoms, 1,600 k-points) to 3.4 min (24 atoms, 100 k-points, cell with vacuum) on 4 vCPUs, summing to 4.8 min.", "r²SCAN relaxation in a fixed cell, 2 runs (cell with vacuum): 20 s (30 atoms, 42 k-points, 6 steps) and 80 s (60 atoms, 21 k-points, 8 steps) on 16 vCPUs (AMD EPYC).", "r²SCAN single point, 3 runs: from 13 s (12 atoms, 1,000 k-points) to 62 s (60 atoms, 50 k-points, cell with vacuum) on 16 vCPUs (AMD EPYC), summing to 94 s.", "r²SCAN single point (6 atoms, 1,800 k-points): 63 s on 4 vCPUs (Intel Xeon).", "Together these used 2.6 vCPU-hours.", "These runs were for 4 cuts of its faces together."]}}